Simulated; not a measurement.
{"formula": "Tl2SnS3", "space_group": "C2/m", "property": "the band gap as a Kohn–Sham gap plus an explicit derivative discontinuity", "method": {"name": "the GLLB-SC potential, starting from the crystal as relaxed in r²SCAN+rVV10", "program": "GPAW 26.7.0", "run_in": "GLLB-SC", "in_general": "Kuisma and colleagues' potential (2010) models exact exchange, and jumps when an electron is added. It runs self-consistently on the ground state's structure, in any antiferromagnetic order, without spin–orbit coupling. Against measured gaps (Tran and Blaha's list, 2017), at measured cells, ours err by 0.35 eV without bias for 29 common s–p semiconductors. They average 0.8 eV too high for 19 wide-gap insulators, and 0.9 too low for four copper(I) compounds. GPAW gives the levels and the discontinuity, and our own scripts find the band edges. Any check in JDFTx uses pseudopotentials from an atomic solver of our own, since it can't read GPAW's files."}, "values": {"band_gap_in_GLLB-SC_in_eV": 1.71, "excess_of_the_least_direct_gap_over_the_band_gap_in_GLLB-SC_in_eV": 0}, "structure": {"cell": {"a": 22.97, "b": 3.851, "c": 7.376, "beta": 93.69}, "sites": [["Tl", "4i", 0.0076, 0, 0.2535], ["Tl", "4i", 0.1614, 0, 0.7854], ["Sn", "4i", 0.3496, 0, 0.7224], ["S", "4i", 0.2172, 0, 0.2815], ["S", "4i", 0.4099, 0, 0.4742], ["S", "4i", 0.4139, 0, 0.9874]], "relaxed_in": "r²SCAN+rVV10", "starting_structure": "a measured one from the Crystallography Open Database"}, "notes_on_the_results": {"notes": ["Band gap in GLLB-SC, by GPAW, on the structure that r²SCAN+rVV10 gave: 1.71 eV, direct, at Γ.", "The Kohn–Sham levels lie 1.22 eV apart, and the derivative discontinuity raises the empty ones by 0.49 eV.", "Band gap in r²SCAN+rVV10 itself, by our DFT code in the ground state: 1.07 eV, indirect, from Γ to the zone-boundary point k = (0.5, 0.5, 0). Here k is in the reciprocal axes of the conventional cell."]}, "run_times": {"this_calculation": ["GPAW, GLLB-SC ground state and band-edge search (12 atoms, 36 k-points): 6.7 min on 16 vCPUs (Intel Xeon)."]}}